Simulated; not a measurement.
{"formula": "Na2Ba6Mn2Ta2O17", "space_group": "P-3m1", "property": "electric field gradients and quadrupole couplings", "method": {"name": "r²SCAN+U (U = 1.7 eV on Mn)", "program": "dft", "known_error": "In our tests on 74 crystals, none a known magnet or with a U, 83 quadrupole couplings lay typically 10% from the measured ones, but small ones can be far off, and in four salts with nearly degenerate d orbitals Fe's Mössbauer splittings were mostly 1.6 to 3 times too large."}, "notes": ["The gradients are for atoms at rest. Vzz is the tensor's principal value of largest size. A coupling is the size of eQVzz/h, for the isotope's tabulated quadrupole moment Q (Stone, IAEA, INDC(NDS)-0833, 2021). A site's number counts its element's sites in the structure's order.", "Spin–orbit coupling is left out, which can move the gradients at and beside Ta. In our tests it moved some heavy elements' by next to nothing, and Bi's in Bi₂Se₃ by over half.", "The gradients are those of the magnetic state, whose order, uneven filling of the orbitals or slight distortion can give a site a gradient or an asymmetry that the structure's symmetry forbids. Where it makes a site's atoms differ, the largest is given. An NQR line leaves out the hyperfine field of that order, which would split it.", "The remaining notes are on the crystal's structure and ground state.", "In our tests on oxides, the gap in r²SCAN with a U missed measured ones by 0.5 eV on average, and was about as often too wide as too narrow.", "r²SCAN+U can choose the wrong magnetic order, or give one to a crystal that really has none."], "caution": "The crystal's structure or ground state is in some doubt; see the notes after the results.", "values": {"sites": {"Na": {"Vzz_1e21_V_per_m2": -0.41, "asymmetry": 0.0, "Vzz_axis": "along c", "isotope": "23Na", "quadrupole_coupling_size_MHz": 1.03, "highest_NQR_line_MHz": 0.513}, "Ba1": {"Vzz_1e21_V_per_m2": -0.38, "asymmetry": 0.0, "isotope": "137Ba", "quadrupole_coupling_size_MHz": 2.15, "highest_NQR_line_MHz": 1.07}, "Ba2": {"Vzz_1e21_V_per_m2": -15.5, "asymmetry": 0.0, "isotope": "137Ba", "quadrupole_coupling_size_MHz": 88.6, "highest_NQR_line_MHz": 44.3}, "Ba3": {"Vzz_1e21_V_per_m2": 9.07, "asymmetry": 0.0, "isotope": "137Ba", "quadrupole_coupling_size_MHz": 51.7, "highest_NQR_line_MHz": 25.9}, "Ba4": {"Vzz_1e21_V_per_m2": -11.9, "asymmetry": 0.0, "isotope": "137Ba", "quadrupole_coupling_size_MHz": 67.9, "highest_NQR_line_MHz": 33.9}, "Mn": {"Vzz_1e21_V_per_m2": 0.112, "asymmetry": 0.0, "isotope": "55Mn", "quadrupole_coupling_size_MHz": 0.891, "highest_NQR_line_MHz": 0.267}, "Ta": {"Vzz_1e21_V_per_m2": 0.145, "asymmetry": 0.0, "isotope": "181Ta", "quadrupole_coupling_size_MHz": 11.1, "highest_NQR_line_MHz": 2.39}, "O1": {"Vzz_1e21_V_per_m2": 6.47, "asymmetry": 0.0, "isotope": "17O", "quadrupole_coupling_size_MHz": 4.01, "highest_NQR_line_MHz": 1.2}, "O2": {"Vzz_1e21_V_per_m2": 1.85, "asymmetry": 0.25, "isotope": "17O", "quadrupole_coupling_size_MHz": 1.15, "highest_NQR_line_MHz": 0.34}, "O3": {"Vzz_1e21_V_per_m2": 7.22, "asymmetry": 0.08, "isotope": "17O", "quadrupole_coupling_size_MHz": 4.47, "highest_NQR_line_MHz": 1.34}, "O4": {"Vzz_1e21_V_per_m2": -1.87, "asymmetry": 0.1, "isotope": "17O", "quadrupole_coupling_size_MHz": 1.16, "highest_NQR_line_MHz": 0.347}}}, "structure": {"cell": {"a": 5.85, "c": 14.77}, "sites": [["Na", "2c", 0, 0, 0.2478], ["Ba", "1a", 0, 0, 0], ["Ba", "1b", 0, 0, 0.5], ["Ba", "2d", "1/3", "2/3", 0.1568], ["Ba", "2d", "1/3", "2/3", 0.6862], ["Mn", "2d", "1/3", "2/3", 0.396], ["Ta", "2d", "1/3", "2/3", 0.9147], ["O", "2d", "1/3", "2/3", 0.5087], ["O", "3e", 0.5, 0, 0], ["O", "6i", 0.1778, 0.8222, 0.3531], ["O", "6i", 0.1772, 0.8228, 0.8427]], "relaxed_in": "r²SCAN+U (U = 1.7 eV on Mn)", "starting_structure": "a calculated one from the Open Quantum Materials Database"}, "ground_state": {"method": "r²SCAN+U", "program": "dft", "energy_above_hull_meV_per_atom": 0, "magnetic_order": "ferromagnetic", "kind_of_order_is_decided_in_this_method": false}, "notes_on_the_results": {"notes": ["The remaining notes are on the crystal's structure and ground state.", "The magnetic order is undecided, since the lowest states are too close to rank with confidence.", "The gap depends on the order: in r²SCAN+U and on the same k-points, another state, with opposed spins and no net moment, has a gap that is 0.11 eV wider.", "The electrons with a U may settle in several states, and this is the lowest that a search found in this cell."]}, "run_times": {"this_property": ["r²SCAN+U single point with electric field gradients (29 atoms, 192 k-points, spin-polarised): 86 s on 16 vCPUs (Intel Xeon)."]}}